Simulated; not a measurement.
{"formula": "SrIrO3", "space_group": "Pnma", "property": "phonon spectrum", "method": {"name": "harmonic phonons by finite displacements in r²SCAN", "program": "The DFT code for the forces and phonopy 4.13 for the interpolation, with our own scripts for the force constants and sums", "known_error": "In our tests on crystals that r²SCAN makes magnetic metals, the highest optical frequency at Γ, without any longitudinal shift, was typically 4% from the measured one and at worst 19% (12 crystals), but it gave a stable ferromagnet (hcp Co) a large imaginary mode in two programs."}, "notes": ["The force constants are from frozen waves at 8 distinct wavevectors, on a superlattice that is at least 11 Å across.", "The electrons are smeared by 0.15 eV, which weakens any anomaly that comes from the Fermi surface.", "The sums over the modes are given whether or not the crystal survives to each temperature, and leave out anharmonicity, thermal expansion, the electrons' part and the spins' part.", "The k-points can move a metal's low modes far: in our tests a denser mesh raised one by half in one metal, and made a large imaginary one real in another.", "The spectrum is that of this magnetic state, and weak moments that the real metal lacks could hide an instability.", "An instability that the Fermi surface causes between the calculated wavevectors could be missed, as could a weak one to a uniform strain.", "The Debye temperature is that of a Debye spectrum with the same mean frequency, and can lie far from the usual one, which rests on the sound waves.", "The dispersion's lines are in the reciprocal axes of the conventional cell, and run from Γ up to the wave that doubles the primitive cell. A point with * is interpolated, which is least sure for the lowest branches, and can make a real mode imaginary.", "Wavevectors q are in the reciprocal axes of the conventional cell.", "The values leave out spin–orbit coupling.", "The remaining notes are on the crystal's structure and ground state.", "A real form can lie above another if it is made at high pressure or temperature. DFT can also misrank two forms, as r²SCAN puts rutile above anatase, and hcp Co above bcc.", "Without a U, r²SCAN can turn an insulating oxide or halide with moments into a metal.", "r²SCAN can give a metal moments that are too large, or that the real one lacks, and can choose the wrong order."], "caution": "Some of these results are doubtful; see the notes after them.", "structure": {"cell": {"a": 5.594, "b": 7.883, "c": 5.581}, "sites": [["Sr", "4c", 0.0381, 0.25, 0.4932], ["Ir", "4a", 0, 0, 0], ["O", "4c", 0.4874, 0.25, 0.5751], ["O", "8d", 0.208, 0.5385, 0.7078]], "relaxed_in": "r²SCAN", "starting_structure": "a calculated one from the Materials Project"}, "values": {"has_imaginary_modes": false, "highest_frequency_cm-1": 618, "optical_frequencies_at_gamma_cm-1": [96, 101, 108, 111, 112, 113, 121, 131, 132, 140, 149, 151, 152, 153, 154, 157, 162, 172, 179, 194, 208, 209, 210, 218, 226, 229, 244, 259, 262, 266, 282, 302, 302, 342, 348, 363, 394, 401, 415, 423, 425, 428, 430, 442, 467, 543, 548, 553, 559, 560, 564, 565, 566, 579, 607, 608, 614], "frequencies_at_zone_boundary_cm-1": {"q = (0, 1/2, 0)": [55, 55, 60, 60, 109, 109, 113, 113, 122, 122, 128, 128, 141, 141, 145, 145, 162, 162, 164, 164, 180, 180, 182, 182, 205, 205, 223, 223, 227, 227, 252, 252, 279, 279, 281, 281, 352, 352, 369, 369, 396, 396, 412, 412, 436, 436, 450, 450, 546, 546, 553, 553, 571, 571, 582, 582, 592, 592, 596, 596], "q = (1/2, 0, 0)": [65, 65, 78, 78, 83, 83, 105, 105, 114, 114, 131, 131, 135, 135, 153, 153, 156, 156, 174, 174, 185, 185, 192, 192, 198, 198, 203, 203, 222, 222, 243, 243, 285, 285, 297, 297, 377, 377, 381, 381, 391, 391, 403, 403, 422, 422, 435, 435, 552, 552, 559, 559, 560, 560, 578, 578, 580, 580, 614, 614], "q = (0, 0, 1/2)": [71, 71, 76, 76, 91, 91, 107, 107, 120, 120, 137, 137, 143, 143, 148, 148, 153, 153, 170, 170, 185, 185, 191, 191, 194, 194, 198, 198, 218, 218, 226, 226, 284, 284, 296, 296, 360, 360, 377, 377, 392, 392, 414, 414, 425, 425, 447, 447, 554, 554, 561, 561, 564, 564, 574, 574, 577, 577, 613, 613], "q = (1/2, 0, 1/2)": [73, 73, 78, 78, 105, 105, 114, 114, 115, 115, 117, 117, 119, 119, 133, 133, 140, 140, 154, 154, 163, 163, 170, 170, 219, 219, 224, 224, 231, 231, 274, 274, 291, 291, 311, 311, 352, 352, 355, 355, 422, 422, 429, 429, 433, 433, 462, 462, 545, 545, 550, 550, 561, 561, 570, 570, 600, 600, 617, 617], "q = (1/2, 1/2, 0)": [74, 74, 74, 74, 96, 96, 96, 96, 118, 118, 118, 118, 163, 163, 163, 163, 170, 170, 170, 170, 180, 180, 180, 180, 190, 190, 190, 190, 227, 227, 227, 227, 282, 282, 282, 282, 379, 379, 379, 379, 390, 390, 390, 390, 424, 424, 424, 424, 552, 552, 552, 552, 576, 576, 576, 576, 589, 589, 589, 589], "q = (1/2, 1/2, 1/2)": [78, 78, 78, 78, 95, 95, 95, 95, 115, 115, 115, 115, 133, 133, 133, 133, 145, 145, 145, 145, 191, 191, 191, 191, 203, 203, 203, 203, 244, 244, 244, 244, 290, 290, 290, 290, 364, 364, 364, 364, 407, 407, 407, 407, 448, 448, 448, 448, 546, 546, 546, 546, 579, 579, 579, 579, 599, 599, 599, 599], "q = (0, 1/2, 1/2)": [78, 78, 91, 91, 97, 97, 107, 107, 114, 114, 114, 114, 149, 149, 168, 168, 172, 172, 172, 172, 175, 175, 185, 185, 187, 187, 194, 194, 207, 207, 223, 223, 274, 274, 282, 282, 376, 376, 376, 376, 394, 394, 400, 400, 426, 426, 426, 426, 555, 555, 557, 557, 574, 574, 578, 578, 583, 583, 593, 593]}, "dispersion_cm-1": {"(ζ, 0, 0)": {"ζ = 0": [0, 0, 0, 96, 101, 108, 111, 112, 113, 121, 131, 132, 140, 149, 151, 152, 153, 154, 157, 163, 172, 179, 194, 208, 209, 210, 218, 226, 229, 244, 259, 262, 266, 282, 302, 302, 342, 348, 363, 394, 401, 415, 423, 425, 428, 430, 442, 467, 543, 548, 553, 559, 560, 564, 565, 566, 579, 607, 608, 614], "ζ = 1/4*": [40, 41, 73, 86, 87, 102, 104, 105, 112, 127, 128, 131, 135, 137, 143, 143, 147, 157, 167, 169, 178, 186, 198, 206, 206, 207, 212, 219, 220, 239, 242, 255, 279, 286, 288, 302, 356, 367, 371, 389, 398, 408, 412, 417, 424, 424, 432, 454, 545, 551, 555, 558, 561, 565, 569, 573, 576, 599, 609, 615], "ζ = 1/2": [65, 65, 78, 78, 83, 83, 105, 105, 114, 114, 131, 131, 135, 135, 153, 153, 156, 156, 174, 174, 185, 185, 192, 192, 198, 198, 203, 203, 222, 222, 243, 243, 285, 285, 297, 297, 377, 377, 381, 381, 391, 391, 403, 403, 422, 422, 435, 435, 552, 552, 559, 559, 560, 560, 578, 578, 580, 580, 614, 614]}, "(0, ζ, 0)": {"ζ = 0": [0, 0, 0, 96, 101, 108, 111, 112, 113, 121, 131, 132, 140, 149, 151, 152, 153, 154, 157, 163, 172, 179, 194, 208, 209, 210, 218, 226, 229, 244, 259, 262, 266, 282, 302, 302, 342, 348, 363, 394, 401, 415, 423, 425, 428, 430, 442, 467, 543, 548, 553, 559, 560, 564, 565, 566, 579, 607, 608, 614], "ζ = 1/4*": [26, 29, 60, 81, 87, 109, 115, 115, 119, 124, 127, 135, 144, 147, 150, 152, 154, 155, 156, 161, 171, 173, 191, 202, 205, 213, 216, 225, 228, 246, 249, 258, 267, 280, 293, 293, 346, 351, 362, 391, 396, 405, 413, 420, 432, 435, 440, 463, 544, 547, 552, 556, 565, 568, 569, 577, 581, 604, 604, 606], "ζ = 1/2": [55, 55, 60, 60, 109, 109, 113, 113, 122, 122, 128, 128, 141, 141, 145, 145, 162, 162, 164, 164, 180, 180, 182, 182, 205, 205, 223, 223, 227, 227, 252, 252, 279, 279, 281, 281, 352, 352, 369, 369, 396, 396, 412, 412, 436, 436, 450, 450, 546, 546, 553, 553, 571, 571, 582, 582, 592, 592, 596, 596]}, "(0, 0, ζ)": {"ζ = 0": [0, 0, 0, 96, 101, 108, 111, 112, 113, 121, 131, 132, 140, 149, 151, 152, 153, 154, 157, 163, 172, 179, 194, 208, 209, 210, 218, 226, 229, 244, 259, 262, 266, 282, 302, 302, 342, 348, 363, 394, 401, 415, 423, 425, 428, 430, 442, 467, 543, 548, 553, 559, 560, 564, 565, 566, 579, 607, 608, 614], "ζ = 1/4*": [37, 40, 77, 89, 95, 102, 109, 110, 111, 126, 127, 131, 135, 142, 143, 146, 148, 154, 164, 166, 176, 181, 192, 199, 207, 212, 213, 216, 221, 237, 243, 244, 271, 286, 295, 300, 346, 357, 369, 387, 404, 407, 415, 417, 429, 435, 440, 451, 550, 552, 554, 558, 559, 562, 572, 573, 578, 596, 609, 614], "ζ = 1/2": [71, 71, 76, 76, 91, 91, 107, 107, 120, 120, 137, 137, 143, 143, 148, 148, 153, 153, 170, 170, 185, 185, 191, 191, 194, 194, 198, 198, 218, 218, 226, 226, 284, 284, 296, 296, 360, 360, 377, 377, 392, 392, 414, 414, 425, 425, 447, 447, 554, 554, 561, 561, 564, 564, 574, 574, 577, 577, 613, 613]}}, "density_of_states": {"bin_width_cm-1": 40, "percent_of_modes": [0, 5, 11, 14, 11, 9, 4, 5, 2, 7, 9, 2, 0, 7, 11, 2]}, "mean_frequency_cm-1": 296, "mean_frequency_by_element_cm-1": {"Sr": 144, "Ir": 175, "O": 386}, "debye_temperature_of_the_mean_frequency_K": 567, "widest_gap_cm-1": 75, "branch_groups": [{"branches": 36, "range_cm-1": [0, 311], "kinetic_energy_percent": {"O": 36, "Sr": 32, "Ir": 31}}, {"branches": 12, "range_cm-1": [342, 467], "kinetic_energy_percent": {"O": 94}}, {"branches": 12, "range_cm-1": [542, 618], "kinetic_energy_percent": {"O": 96}}], "zero_point_energy_meV_per_atom": 55.0, "vibrational_free_energy_meV_per_atom": {"50 K": 55, "100 K": 53, "200 K": 41, "298 K": 20, "600 K": -80, "1000 K": -270}, "vibrational_entropy_J_per_K_mol_atoms": {"50 K": 1.8, "100 K": 6.6, "200 K": 16.0, "298 K": 23.6, "600 K": 39.2, "1000 K": 51.5}, "isochoric_heat_capacity_J_per_K_mol_atoms": {"50 K": 4.1, "100 K": 10.1, "200 K": 17.1, "298 K": 20.5, "600 K": 23.6, "1000 K": 24.4}, "isochoric_specific_heat_at_298_K_J_per_g_K": 0.312, "mean_on_site_force_constant_N_per_m": {"Sr": 129, "Ir": 462, "O": 165}, "rms_displacement_along_one_axis_at_298_K_Å": {"Sr": 0.083, "Ir": 0.056, "O": 0.095}, "rms_displacement_along_one_axis_at_0_K_Å": {"Sr": 0.04, "Ir": 0.026, "O": 0.06}, "rms_displacement_by_axis_at_298_K_Å": {"Sr": {"a": 0.088, "b": 0.079, "c": 0.084}, "Ir": {"a": 0.056, "b": 0.054, "c": 0.056}, "O": {"a": 0.103, "b": 0.093, "c": 0.089}}}, "ground_state": {"method": "r²SCAN", "program": "dft", "energy_above_hull_meV_per_atom": 50, "magnetic_order": "ferromagnetic"}, "notes_on_the_results": {"notes": ["The zone's boundary is listed only where a wave doubles the cell. The softest mode there has 55% of its kinetic energy on Ir, 30% on Sr and 15% on O, and moves the atoms mostly along c.", "It's calculated as a metal, without LO–TO splitting, so if the real crystal has a gap, the top of each band of modes may be too low.", "The forces are those of its calculated ferromagnetic order at 0 K.", "The remaining notes are on the crystal's structure and ground state.", "The crystal lies 50 meV per atom above another structure of this formula, one built by analogy with a form of CaIrO₃, in space group Cmcm.", "The moments vanish in a run with spin–orbit coupling, so the magnetic order that is given may exist only without it."]}, "run_times": {"this_property": ["r²SCAN single point, 81 runs (spin-polarised): from 26 s (20 atoms, 192 k-points) to 3.9 min (40 atoms, 96 k-points) on 16 vCPUs (AMD EPYC), summing to 2.4 h.", "phonopy, phonon spectrum and thermal properties from given force constants (20 atoms): 2 s on 4 vCPUs (AMD EPYC).", "phonopy, phonon density of states from given force constants (20 atoms): 2 s on 4 vCPUs (AMD EPYC).", "phonopy, phonon dispersion from given force constants (20 atoms): 2 s on 4 vCPUs (AMD EPYC).", "Together these used 38 vCPU-hours."]}}